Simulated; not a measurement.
{"material": "monolayer GaSe on Pd(111)", "family": "contacts to monolayer semiconductors", "design": {"channel": "GaSe", "contact": "Pd", "face": null}, "system": "monolayer GaSe on Pd(111)", "channel": "GaSe", "contact": "Pd", "contact_structure": "fcc", "contact_face": "(111)", "method": "One unstrained sheet on a slab of the contact, relaxed in r²SCAN+rVV10 by our DFT code, with 0.1 eV of Gaussian smearing, from a structure that the learned potential PET-MAD had chosen and relaxed. The free sheet's HSE06 band edges, with spin–orbit shifts from r²SCAN in VASP, are placed by the electrostatic potential at the sheet's innermost atoms. The values are the cells' weighted mean.", "check_against_measurements": {"summary": "Against published spectra of 18 monolayers on clean conductors (such as those of Bruix et al.), hole barriers were 0.20 eV off (root mean square, and 0.64 at worst), and the change from one channel to another 0.13 eV off, while three monolayer transistors' electron barriers (Xing et al. and Liu et al.) were 0.16 to 0.63 eV under the calculated ones. The change from one contact to another is much less sure: in those spectra it was 0.23 eV off, no better than predicting no change (0.20), and in devices, mostly of thicker flakes that were calculated as one sheet, it was 0.34 eV off against 0.42, a gain that rests on one laboratory's series, with only 5 of 14 large calculated changes measured at half their size or more. One more measured contact gave no result, as its relaxation didn't settle. A later comparison, with one spectrum each of MoSSe, WSSe, PtTe₂, phosphorene, arsenene and PbI₂ (such as that of Sakano et al.), was worse: their hole barriers were 0.38 eV off (0.73 for phosphorene), and a change of channel 0.41 eV, against 0.73 for predicting none. Beyond those, only the dichalcogenides of Mo and W, PtSe₂, InSe and GaSe were compared. The other properties, the metallic compounds and most of the other contacts weren't.", "properties": {"electron barrier": {"bar": "missed, with an error of 0.23 eV in a change of contact in spectra, against 0.20 for predicting no change, though it met the bar in devices and, over all the spectra, for a change of channel", "least_change_taken_as_resolved": "0.45 eV"}, "hole barrier": {"bar": "missed, with an error of 0.23 eV in a change of contact in spectra, against 0.20 for predicting no change, though it met the bar in devices and, over all the spectra, for a change of channel", "least_change_taken_as_resolved": "0.45 eV"}}, "failed": {"a barrier's change between two contacts, against spectra": "an error in a change of 0.23 eV, against a bar of 0.40 and 0.20 for predicting no change, though it beat that against devices"}}, "limits": "This is an ideal, clean and static contact to an undoped sheet, unlike a metal that is evaporated straight onto one. The free sheet's edges are moved rigidly, which leaves out the contact's screening of the gap and the mixing of their states. Barriers read from transistors can be far lower. Only pure Fe, Co and Ni have spin, and no charge density wave is looked for, though a contact's free top layer can relax into one. The sheet can shift one thin slab's work function by up to about 0.3 eV.", "caution": "Some of these results are doubtful; see the notes after them.", "definitions": "The electron barrier is the sheet's conduction edge less the Fermi level, and the hole barrier the Fermi level less its valence edge. The spacing is between the two facing planes of atoms. The work of separation parts the two without letting either relax.", "free_sheet": {"structure": "GaSe type", "lattice_A": [3.75, 3.75], "ionisation_energy_eV": 6.312, "electron_affinity_eV": 3.324}, "values": {"electron_barrier_eV": 1.218, "hole_barrier_eV": 1.77, "work_function_of_slab_underside_eV": 5.333, "vacuum_level_change_on_adding_sheet_eV": -0.791, "rigid_work_of_separation_J_per_m2": 1.118, "spacing_between_outer_planes_A": 2.319}, "cells": [{"contact_thickness": "4 planes", "contact_strains": [0.0006, 0.0006], "area_A2": 85.26, "weight": 0.5, "values": {"electron_barrier_eV": 1.244, "hole_barrier_eV": 1.744, "work_function_of_slab_underside_eV": 5.355, "vacuum_level_change_on_adding_sheet_eV": -0.787, "rigid_work_of_separation_J_per_m2": 1.086, "spacing_between_outer_planes_A": 2.33}, "largest_force_eV_per_A": 0.011, "structure_from_learned_potential": {"cell_A": [[-1.875, 9.743, 0.0], [-7.5, -6.496, 0.0], [0.0, 0.0, 27.969]], "symbols": ["Ga", "Ga", "Se", "Se", "Ga", "Ga", "Se", "Se", "Ga", "Ga", "Se", "Se", "Ga", "Ga", "Se", "Se", "Ga", "Ga", "Se", "Se", "Ga", "Ga", "Se", "Se", "Ga", "Ga", "Se", "Se", "Pd", "Pd", "Pd", "Pd", "Pd", "Pd", "Pd", "Pd", "Pd", "Pd", "Pd", "Pd", "Pd", "Pd", "Pd", "Pd", "Pd", "Pd", "Pd", "Pd", "Pd", "Pd", "Pd", "Pd", "Pd", "Pd", "Pd", "Pd", "Pd", "Pd", "Pd", "Pd", "Pd", "Pd", "Pd", "Pd", "Pd", "Pd", "Pd", "Pd", "Pd", "Pd", "Pd", "Pd", "Pd", "Pd", "Pd", "Pd", "Pd", "Pd", "Pd", "Pd"], "positions_A": [[-11.28, 1.633, 19.772], [-11.283, 1.633, 17.313], [-11.272, 3.799, 20.952], [-11.305, 3.798, 16.144], [-13.157, 4.89, 19.809], [-13.138, 4.899, 17.371], [-13.159, 7.068, 20.95], [-13.152, 7.027, 16.123], [-9.406, 4.886, 19.759], [-9.392, 4.881, 17.285], [-9.426, 7.045, 20.95], [-9.393, 7.065, 16.107], [-11.286, 8.139, 19.754], [-11.268, 8.146, 17.287], [-11.285, 10.294, 20.953], [-11.277, 10.308, 16.084], [-5.662, 4.885, 19.761], [-5.673, 4.852, 17.295], [-5.652, 7.045, 20.954], [-5.678, 7.055, 16.154], [-7.539, 8.131, 19.81], [-7.542, 8.108, 17.371], [-7.541, 10.306, 20.969], [-7.521, 10.293, 16.242], [-9.417, 11.389, 19.784], [-9.438, 11.398, 17.329], [-9.41, 13.557, 20.951], [-9.4, 13.53, 16.063], [-0.001, -0.002, 13.767], [-1.159, 2.503, 13.776], [-2.732, 0.257, 13.797], [-4.309, -2.002, 13.801], [-5.906, -4.247, 13.774], [-2.316, 4.994, 13.75], [-3.901, 2.766, 13.802], [-5.486, 0.5, 13.804], [-7.072, -1.76, 13.799], [-3.45, 7.488, 13.781], [-5.038, 5.258, 13.765], [-6.639, 3.003, 13.796], [-8.229, 0.734, 13.801], [-8.077, 2.332, 11.516], [-7.356, -4.913, 11.516], [-1.442, -0.666, 11.516], [-4.904, 6.829, 11.516], [-6.491, 4.58, 11.516], [-1.01, 4.081, 11.516], [-2.596, 1.832, 11.516], [-4.183, -0.416, 11.516], [-5.77, -2.665, 11.516], [-2.164, 6.579, 11.516], [-3.75, 4.33, 11.516], [-5.337, 2.082, 11.516], [-6.924, -0.167, 11.516], [-6.779, 1.416, 9.271], [-7.933, 3.914, 9.271], [-2.019, 8.161, 9.271], [-3.606, 5.913, 9.271], [-5.193, 3.664, 9.271], [-7.212, -3.331, 9.271], [-1.298, 0.916, 9.271], [-2.885, -1.332, 9.271], [-4.471, -3.581, 9.271], [-8.366, -0.833, 9.271], [-2.452, 3.414, 9.271], [-4.039, 1.166, 9.271], [-5.625, -1.083, 9.271], [-5.481, 0.5, 7.0], [-6.635, 2.998, 7.0], [-8.222, 0.75, 7.0], [-2.308, 4.997, 7.0], [-3.894, 2.748, 7.0], [-5.914, -4.247, 7.0], [0.0, 0.0, 7.0], [-3.462, 7.495, 7.0], [-5.048, 5.246, 7.0], [-7.068, -1.749, 7.0], [-1.154, 2.498, 7.0], [-2.741, 0.25, 7.0], [-4.327, -1.999, 7.0]]}, "structure_after_dft": {"cell_A": [[-1.875, 9.743, 0.0], [-7.5, -6.496, 0.0], [0.0, 0.0, 27.969]], "symbols": ["Ga", "Ga", "Se", "Se", "Ga", "Ga", "Se", "Se", "Ga", "Ga", "Se", "Se", "Ga", "Ga", "Se", "Se", "Ga", "Ga", "Se", "Se", "Ga", "Ga", "Se", "Se", "Ga", "Ga", "Se", "Se", "Pd", "Pd", "Pd", "Pd", "Pd", "Pd", "Pd", "Pd", "Pd", "Pd", "Pd", "Pd", "Pd", "Pd", "Pd", "Pd", "Pd", "Pd", "Pd", "Pd", "Pd", "Pd", "Pd", "Pd", "Pd", "Pd", "Pd", "Pd", "Pd", "Pd", "Pd", "Pd", "Pd", "Pd", "Pd", "Pd", "Pd", "Pd", "Pd", "Pd", "Pd", "Pd", "Pd", "Pd", "Pd", "Pd", "Pd", "Pd", "Pd", "Pd", "Pd", "Pd"], "positions_A": [[-11.308, 1.65, 19.779], [-11.304, 1.65, 17.34], [-11.303, 3.808, 20.957], [-11.308, 3.814, 16.14], [-13.168, 4.896, 19.792], [-13.156, 4.916, 17.362], [-13.177, 7.074, 20.921], [-13.194, 7.061, 16.114], [-9.423, 4.893, 19.799], [-9.414, 4.895, 17.347], [-9.444, 7.066, 20.95], [-9.446, 7.054, 16.095], [-11.3, 8.148, 19.751], [-11.304, 8.156, 17.304], [-11.308, 10.306, 20.928], [-11.322, 10.316, 16.074], [-5.697, 4.88, 19.763], [-5.727, 4.861, 17.314], [-5.681, 7.048, 20.928], [-5.696, 7.066, 16.159], [-7.565, 8.134, 19.793], [-7.586, 8.115, 17.362], [-7.564, 10.316, 20.923], [-7.557, 10.312, 16.224], [-9.444, 11.41, 19.769], [-9.478, 11.439, 17.321], [-9.428, 13.555, 20.966], [-9.458, 13.573, 16.018], [0.006, -0.004, 13.791], [-1.149, 2.509, 13.801], [-2.722, 0.257, 13.785], [-4.3, -2.007, 13.791], [-5.895, -4.256, 13.796], [-2.308, 4.99, 13.76], [-3.892, 2.762, 13.794], [-5.478, 0.495, 13.779], [-7.062, -1.763, 13.79], [-3.437, 7.487, 13.795], [-5.031, 5.256, 13.781], [-6.626, 2.994, 13.784], [-8.22, 0.73, 13.793], [-8.077, 2.332, 11.514], [-7.356, -4.913, 11.514], [-1.442, -0.666, 11.514], [-4.904, 6.829, 11.514], [-6.491, 4.58, 11.514], [-1.01, 4.081, 11.514], [-2.596, 1.832, 11.514], [-4.183, -0.416, 11.514], [-5.77, -2.665, 11.514], [-2.164, 6.579, 11.514], [-3.75, 4.33, 11.514], [-5.337, 2.082, 11.514], [-6.924, -0.167, 11.514], [-6.779, 1.416, 9.273], [-7.933, 3.914, 9.273], [-2.019, 8.161, 9.273], [-3.606, 5.913, 9.273], [-5.193, 3.664, 9.273], [-7.212, -3.331, 9.273], [-1.298, 0.916, 9.273], [-2.885, -1.332, 9.273], [-4.471, -3.581, 9.273], [-8.366, -0.833, 9.273], [-2.452, 3.414, 9.273], [-4.039, 1.166, 9.273], [-5.625, -1.083, 9.273], [-5.481, 0.5, 7.008], [-6.635, 2.998, 7.008], [-8.222, 0.75, 7.008], [-2.308, 4.997, 7.008], [-3.894, 2.748, 7.008], [-5.914, -4.247, 7.008], [0.0, 0.0, 7.008], [-3.462, 7.495, 7.008], [-5.048, 5.246, 7.008], [-7.068, -1.749, 7.008], [-1.154, 2.498, 7.008], [-2.741, 0.25, 7.008], [-4.327, -1.999, 7.008]]}}, {"contact_thickness": "5 planes", "contact_strains": [0.0006, 0.0006], "area_A2": 85.26, "weight": 0.5, "values": {"electron_barrier_eV": 1.192, "hole_barrier_eV": 1.796, "work_function_of_slab_underside_eV": 5.311, "vacuum_level_change_on_adding_sheet_eV": -0.795, "rigid_work_of_separation_J_per_m2": 1.15, "spacing_between_outer_planes_A": 2.309}, "largest_force_eV_per_A": 0.012, "structure_from_learned_potential": {"cell_A": [[-1.875, 9.743, 0.0], [-7.5, -6.496, 0.0], [0.0, 0.0, 30.229]], "symbols": ["Ga", "Ga", "Se", "Se", "Ga", "Ga", "Se", "Se", "Ga", "Ga", "Se", "Se", "Ga", "Ga", "Se", "Se", "Ga", "Ga", "Se", "Se", "Ga", "Ga", "Se", "Se", "Ga", "Ga", "Se", "Se", "Pd", "Pd", "Pd", "Pd", "Pd", "Pd", "Pd", "Pd", "Pd", "Pd", "Pd", "Pd", "Pd", "Pd", "Pd", "Pd", "Pd", "Pd", "Pd", "Pd", "Pd", "Pd", "Pd", "Pd", "Pd", "Pd", "Pd", "Pd", "Pd", "Pd", "Pd", "Pd", "Pd", "Pd", "Pd", "Pd", "Pd", "Pd", "Pd", "Pd", "Pd", "Pd", "Pd", "Pd", "Pd", "Pd", "Pd", "Pd", "Pd", "Pd", "Pd", "Pd", "Pd", "Pd", "Pd", "Pd", "Pd", "Pd", "Pd", "Pd", "Pd", "Pd", "Pd", "Pd", "Pd"], "positions_A": [[-11.282, 1.634, 22.032], [-11.286, 1.633, 19.573], [-11.274, 3.799, 23.212], [-11.308, 3.799, 18.405], [-13.159, 4.891, 22.069], [-13.141, 4.9, 19.632], [-13.161, 7.069, 23.21], [-13.154, 7.028, 18.383], [-9.409, 4.887, 22.02], [-9.394, 4.882, 19.545], [-9.429, 7.045, 23.21], [-9.395, 7.065, 18.368], [-11.289, 8.14, 22.014], [-11.271, 8.147, 19.546], [-11.288, 10.294, 23.213], [-11.28, 10.309, 18.344], [-5.664, 4.886, 22.021], [-5.676, 4.853, 19.555], [-5.654, 7.046, 23.214], [-5.68, 7.055, 18.415], [-7.541, 8.131, 22.07], [-7.544, 8.108, 19.632], [-7.544, 10.306, 23.229], [-7.523, 10.293, 18.503], [-9.42, 11.389, 22.044], [-9.441, 11.399, 19.589], [-9.412, 13.558, 23.211], [-9.402, 13.531, 18.322], [-0.0, -0.003, 16.031], [-1.159, 2.502, 16.039], [-2.731, 0.256, 16.058], [-4.309, -2.003, 16.062], [-5.906, -4.248, 16.037], [-2.316, 4.993, 16.014], [-3.901, 2.766, 16.063], [-5.486, 0.499, 16.065], [-7.072, -1.761, 16.06], [-3.449, 7.488, 16.045], [-5.037, 5.258, 16.028], [-6.639, 3.002, 16.057], [-8.229, 0.734, 16.062], [-8.077, 2.332, 13.774], [-7.356, -4.913, 13.774], [-1.442, -0.666, 13.774], [-4.904, 6.829, 13.774], [-6.491, 4.58, 13.774], [-1.01, 4.081, 13.774], [-2.596, 1.832, 13.774], [-4.183, -0.416, 13.774], [-5.77, -2.665, 13.774], [-2.164, 6.579, 13.774], [-3.75, 4.33, 13.774], [-5.337, 2.082, 13.774], [-6.924, -0.167, 13.774], [-6.779, 1.416, 11.521], [-7.933, 3.914, 11.521], [-2.019, 8.161, 11.521], [-3.606, 5.913, 11.521], [-5.193, 3.664, 11.521], [-7.212, -3.331, 11.521], [-1.298, 0.916, 11.521], [-2.885, -1.332, 11.521], [-4.471, -3.581, 11.521], [-8.366, -0.833, 11.521], [-2.452, 3.414, 11.521], [-4.039, 1.166, 11.521], [-5.625, -1.083, 11.521], [-5.481, 0.5, 9.272], [-6.635, 2.998, 9.272], [-8.222, 0.75, 9.272], [-2.308, 4.997, 9.272], [-3.894, 2.748, 9.272], [-5.914, -4.247, 9.272], [0.0, 0.0, 9.272], [-3.462, 7.495, 9.272], [-5.048, 5.246, 9.272], [-7.068, -1.749, 9.272], [-1.154, 2.498, 9.272], [-2.741, 0.25, 9.272], [-4.327, -1.999, 9.272], [-4.183, -0.416, 7.0], [-5.337, 2.082, 7.0], [-6.924, -0.167, 7.0], [-1.01, 4.081, 7.0], [-2.596, 1.832, 7.0], [-6.491, 4.58, 7.0], [-8.077, 2.332, 7.0], [-2.164, 6.579, 7.0], [-3.75, 4.33, 7.0], [-5.77, -2.665, 7.0], [-7.356, -4.913, 7.0], [-1.442, -0.666, 7.0], [-4.904, 6.829, 7.0]]}, "structure_after_dft": {"cell_A": [[-1.875, 9.743, 0.0], [-7.5, -6.496, 0.0], [0.0, 0.0, 30.229]], "symbols": ["Ga", "Ga", "Se", "Se", "Ga", "Ga", "Se", "Se", "Ga", "Ga", "Se", "Se", "Ga", "Ga", "Se", "Se", "Ga", "Ga", "Se", "Se", "Ga", "Ga", "Se", "Se", "Ga", "Ga", "Se", "Se", "Pd", "Pd", "Pd", "Pd", "Pd", "Pd", "Pd", "Pd", "Pd", "Pd", "Pd", "Pd", "Pd", "Pd", "Pd", "Pd", "Pd", "Pd", "Pd", "Pd", "Pd", "Pd", "Pd", "Pd", "Pd", "Pd", "Pd", "Pd", "Pd", "Pd", "Pd", "Pd", "Pd", "Pd", "Pd", "Pd", "Pd", "Pd", "Pd", "Pd", "Pd", "Pd", "Pd", "Pd", "Pd", "Pd", "Pd", "Pd", "Pd", "Pd", "Pd", "Pd", "Pd", "Pd", "Pd", "Pd", "Pd", "Pd", "Pd", "Pd", "Pd", "Pd", "Pd", "Pd", "Pd"], "positions_A": [[-11.314, 1.651, 22.021], [-11.309, 1.652, 19.58], [-11.31, 3.809, 23.199], [-11.312, 3.818, 18.381], [-13.173, 4.899, 22.033], [-13.16, 4.921, 19.601], [-13.182, 7.076, 23.164], [-13.203, 7.067, 18.348], [-9.429, 4.895, 22.044], [-9.418, 4.897, 19.592], [-9.451, 7.069, 23.193], [-9.455, 7.051, 18.331], [-11.306, 8.15, 21.992], [-11.311, 8.158, 19.541], [-11.313, 10.307, 23.171], [-11.33, 10.316, 18.306], [-5.702, 4.881, 22.005], [-5.737, 4.861, 19.553], [-5.687, 7.049, 23.17], [-5.702, 7.068, 18.4], [-7.571, 8.135, 22.034], [-7.595, 8.115, 19.601], [-7.569, 10.318, 23.162], [-7.563, 10.315, 18.468], [-9.451, 11.411, 22.009], [-9.487, 11.443, 19.558], [-9.433, 13.556, 23.209], [-9.469, 13.578, 18.252], [0.008, -0.003, 16.055], [-1.147, 2.509, 16.066], [-2.721, 0.256, 16.038], [-4.3, -2.007, 16.045], [-5.894, -4.256, 16.059], [-2.306, 4.991, 16.02], [-3.89, 2.761, 16.05], [-5.478, 0.496, 16.03], [-7.062, -1.762, 16.045], [-3.436, 7.488, 16.057], [-5.029, 5.254, 16.045], [-6.624, 2.995, 16.041], [-8.218, 0.732, 16.052], [-8.077, 2.332, 13.773], [-7.356, -4.913, 13.773], [-1.442, -0.666, 13.773], [-4.904, 6.829, 13.773], [-6.491, 4.58, 13.773], [-1.01, 4.081, 13.773], [-2.596, 1.832, 13.773], [-4.183, -0.416, 13.773], [-5.77, -2.665, 13.773], [-2.164, 6.579, 13.773], [-3.75, 4.33, 13.773], [-5.337, 2.082, 13.773], [-6.924, -0.167, 13.773], [-6.779, 1.416, 11.529], [-7.933, 3.914, 11.529], [-2.019, 8.161, 11.529], [-3.606, 5.913, 11.529], [-5.193, 3.664, 11.529], [-7.212, -3.331, 11.529], [-1.298, 0.916, 11.529], [-2.885, -1.332, 11.529], [-4.471, -3.581, 11.529], [-8.366, -0.833, 11.529], [-2.452, 3.414, 11.529], [-4.039, 1.166, 11.529], [-5.625, -1.083, 11.529], [-5.481, 0.5, 9.288], [-6.635, 2.998, 9.288], [-8.222, 0.75, 9.288], [-2.308, 4.997, 9.288], [-3.894, 2.748, 9.288], [-5.914, -4.247, 9.288], [0.0, 0.0, 9.288], [-3.462, 7.495, 9.288], [-5.048, 5.246, 9.288], [-7.068, -1.749, 9.288], [-1.154, 2.498, 9.288], [-2.741, 0.25, 9.288], [-4.327, -1.999, 9.288], [-4.183, -0.416, 7.027], [-5.337, 2.082, 7.027], [-6.924, -0.167, 7.027], [-1.01, 4.081, 7.027], [-2.596, 1.832, 7.027], [-6.491, 4.58, 7.027], [-8.077, 2.332, 7.027], [-2.164, 6.579, 7.027], [-3.75, 4.33, 7.027], [-5.77, -2.665, 7.027], [-7.356, -4.913, 7.027], [-1.442, -0.666, 7.027], [-4.904, 6.829, 7.027]]}}], "notes_on_the_results": {"notes": ["the sheet is chemically bound, by over 1 J/m², so mixed states may lie in its gap, and the barriers only say where the free sheet's edges would lie"]}, "run_times": ["starting structure from the learned potential PET-MAD, 2 runs (80 to 93 atoms): 35 to 43 s each on 16 vCPUs (AMD EPYC, Intel Xeon).", "r²SCAN+rVV10 relaxation in our DFT code, 2 runs (80 to 93 atoms): 673 to 1,441 s each on 16 vCPUs (AMD EPYC).", "r²SCAN+rVV10 single point in our DFT code, 2 runs (80 to 93 atoms): 131 to 178 s each on 60 vCPUs (AMD EPYC).", "r²SCAN+rVV10 single points on the whole and its two parts in our DFT code, 2 runs (80 to 93 atoms): 166 to 204 s each on 16 vCPUs (AMD EPYC)."]}